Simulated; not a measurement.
{"formula": "BaZn5", "space_group": "Cmcm", "property": "vacancy", "of": {"defect": "Ba vacancy", "charge": 0}, "method": {"name": "r²SCAN supercell, relaxed in a fixed cell", "program": "dft", "known_error": "In 25 pure metals the vacancy's energy was 0.3 eV from the measured one on average and up to 1.1 eV off; no alloy or metallic compound was checked, and of magnetic compounds only two oxides, whose O vacancies were 0.3 and 0.9 eV too high."}, "notes": ["It is in a supercell of 48 atoms that repeats every 9.8 Å.", "Its cell was run without spin, so no moment was looked for.", "In the compound the chemical potential of Ba is at most its element's, and wherever it is lower, the vacancy costs less by as much."], "values": {"formation_energy_with_its_atom_put_in_its_element_eV": 2.47, "the_same_with_no_atom_moved_eV": 2.79, "element_as": "bcc Ba (space group Im-3m)", "change_of_net_moment_muB": null}, "structure": {"cell": {"a": 10.789, "b": 8.289, "c": 5.27}, "sites": [["Ba", "4c", 0, 0.1646, 0.25], ["Zn", "4c", 0, 0.58, 0.25], ["Zn", "8e", 0.2978, 0, 0], ["Zn", "8g", 0.1942, 0.7716, 0.25]], "relaxed_in": "r²SCAN", "starting_structure": "a calculated one from the Materials Project"}, "ground_state": {"method": "r²SCAN", "program": "dft", "energy_above_hull_meV_per_atom": 0, "magnetic_order": "none"}, "notes_on_the_results": {"notes": ["Relaxing moves the nearest atoms: 19 Zn by between 0.30 Å inwards and 0.11 Å outwards; 2 Ba by 0.22 Å inwards.", "A learned potential (PET-OMat) gave DFT its first guess, and found no other low minimum by pushing the atoms around this vacancy. From the undistorted crystal, DFT reached the same energy."]}, "run_times": {"this_property": ["The learned potential PET-OMat, relaxations of a supercell with a vacancy (47 atoms, 1 defect position): 29 s on 16 vCPUs (AMD EPYC).", "r²SCAN relaxation in a fixed cell, 3 runs (16 k-points): from 26 s (47 atoms, 5 steps) to 29 s (47 atoms, 4 steps) on 16 vCPUs (AMD EPYC), summing to 81 s.", "r²SCAN single point, 2 runs: 14 s (12 atoms, 576 k-points) and 83 s (47 atoms, 144 k-points) on 16 vCPUs (AMD EPYC).", "r²SCAN single point, 2 runs: 11 s (12 atoms, 64 k-points) and 50 s (47 atoms, 16 k-points) on 4 vCPUs (AMD EPYC).", "Together these used 59 vCPU-minutes.", "Its runs, timed or not, include those on the perfect crystal, but not any shared ones behind its element's energy."]}}